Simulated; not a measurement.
{"formula": "LiH", "space_group": "Fm-3m", "property": "sound and Debye temperature", "units": {"Debye temperature": "K", "longitudinal speed of sound": "km/s", "transverse speed of sound": "km/s"}, "notes": ["The starting structure is a measured one, of the deuterated compound, from the Crystallography Open Database, with 2 atoms in the primitive cell.", "A method without structure_from relaxed the crystal itself. Its time sums all of its runs on this crystal, with any search of magnetic orders. A method with structure_from starts from that ground state, whose runs its time leaves out, and so does one with relaxed_again_from, which then relaxes the crystal by its own method. Runs on elements and free atoms, which many crystals share, are mostly left out too. Machines differ, so like runs' times can differ severalfold. K-points are counted before symmetry."], "calculated": {"the local density approximation": [{"method": "LDA, from the elastic constants", "program": "our DFT code", "structure_from": "LDA", "calculation": "Christoffel's equation for sound", "values": {"longitudinal speed of sound": 11.0, "transverse speed of sound": 7.46, "Debye temperature": 1238}, "vCPU_hours": 0.0022, "longest_run": "Our DFT code, LDA relaxation in a fixed cell for the elastic constants (2 atoms, 11×11×11 k-mesh, 1 step): 1 s on 4 vCPUs (Intel Xeon)"}], "GGAs": [{"method": "AM05, from the elastic constants", "program": "VASP 6.6.1", "structure_from": "AM05", "calculation": "Christoffel's equation for sound", "values": {"longitudinal speed of sound": 10.6, "transverse speed of sound": 7.26, "Debye temperature": 1175}}, {"method": "BLYP, from the elastic constants", "program": "our DFT code", "structure_from": "BLYP", "calculation": "Christoffel's equation for sound", "values": {"longitudinal speed of sound": 10.4, "transverse speed of sound": 6.96, "Debye temperature": 1113}, "vCPU_hours": 0.0022, "longest_run": "Our DFT code, BLYP relaxation in a fixed cell for the elastic constants (2 atoms, 10×10×10 k-mesh, 1 step): 1 s on 4 vCPUs (Intel Xeon)"}, {"method": "PBE, from the elastic constants", "program": "our DFT code", "structure_from": "PBE", "calculation": "Christoffel's equation for sound", "values": {"longitudinal speed of sound": 10.7, "transverse speed of sound": 7.21, "Debye temperature": 1165}, "vCPU_hours": 0.0022, "longest_run": "Our DFT code, PBE relaxation in a fixed cell for the elastic constants (2 atoms, 10×10×10 k-mesh, 1 step): 1 s on 4 vCPUs (Intel Xeon)"}, {"method": "PBEsol, from the elastic constants", "program": "our DFT code", "structure_from": "PBEsol", "calculation": "Christoffel's equation for sound", "values": {"longitudinal speed of sound": 10.8, "transverse speed of sound": 7.31, "Debye temperature": 1192}, "vCPU_hours": 0.0022, "longest_run": "Our DFT code, PBEsol relaxation in a fixed cell for the elastic constants (2 atoms, 10×10×10 k-mesh, 1 step): 1 s on 4 vCPUs (Intel Xeon)"}, {"method": "revPBE, from the elastic constants", "program": "our DFT code", "structure_from": "revPBE", "calculation": "Christoffel's equation for sound", "values": {"longitudinal speed of sound": 10.5, "transverse speed of sound": 7.07, "Debye temperature": 1126}, "vCPU_hours": 0.0022, "longest_run": "Our DFT code, revPBE relaxation in a fixed cell for the elastic constants (2 atoms, 10×10×10 k-mesh, 1 step): 1 s on 4 vCPUs (Intel Xeon)"}, {"method": "RPBE, from the elastic constants", "program": "our DFT code", "structure_from": "RPBE", "calculation": "Christoffel's equation for sound", "values": {"longitudinal speed of sound": 10.5, "transverse speed of sound": 7.06, "Debye temperature": 1123}, "vCPU_hours": 0.0022, "longest_run": "Our DFT code, RPBE relaxation in a fixed cell for the elastic constants (2 atoms, 10×10×10 k-mesh, 1 step): 1 s on 4 vCPUs (Intel Xeon)"}], "GGAs with dispersion forces": [{"method": "BEEF-vdW, from the elastic constants", "program": "VASP 6.6.1", "structure_from": "BEEF-vdW", "calculation": "Christoffel's equation for sound", "values": {"longitudinal speed of sound": 10.6, "transverse speed of sound": 7.16, "Debye temperature": 1150}}, {"method": "optB86b-vdW, from the elastic constants", "program": "VASP 6.6.1", "structure_from": "optB86b-vdW", "calculation": "Christoffel's equation for sound", "values": {"longitudinal speed of sound": 10.6, "transverse speed of sound": 7.25, "Debye temperature": 1168}}, {"method": "optB88-vdW, from the elastic constants", "program": "VASP 6.6.1", "structure_from": "optB88-vdW", "calculation": "Christoffel's equation for sound", "values": {"longitudinal speed of sound": 10.6, "transverse speed of sound": 7.2, "Debye temperature": 1163}}, {"method": "PBE+D3, from the elastic constants", "program": "our DFT code", "structure_from": "PBE+D3", "calculation": "Christoffel's equation for sound", "values": {"longitudinal speed of sound": 11.0, "transverse speed of sound": 7.57, "Debye temperature": 1265}, "vCPU_hours": 0.0022, "longest_run": "Our DFT code, PBE+D3 relaxation in a fixed cell for the elastic constants (2 atoms, 11×11×11 k-mesh, 1 step): 1 s on 4 vCPUs (Intel Xeon)"}, {"method": "rev-vdW-DF2, from the elastic constants", "program": "VASP 6.6.1", "structure_from": "rev-vdW-DF2", "calculation": "Christoffel's equation for sound", "values": {"longitudinal speed of sound": 10.6, "transverse speed of sound": 7.23, "Debye temperature": 1168}}, {"method": "revPBE+D3, from the elastic constants", "program": "our DFT code", "structure_from": "revPBE+D3", "calculation": "Christoffel's equation for sound", "values": {"longitudinal speed of sound": 11.2, "transverse speed of sound": 7.78, "Debye temperature": 1325}, "vCPU_hours": 0.0022, "longest_run": "Our DFT code, revPBE+D3 relaxation in a fixed cell for the elastic constants (2 atoms, 11×11×11 k-mesh, 1 step): 1 s on 4 vCPUs (Intel Xeon)"}, {"method": "rVV10, from the elastic constants", "program": "VASP 6.6.1", "structure_from": "rVV10", "calculation": "Christoffel's equation for sound", "values": {"longitudinal speed of sound": 10.6, "transverse speed of sound": 7.16, "Debye temperature": 1157}}, {"method": "vdW-DF-cx, from the elastic constants", "program": "VASP 6.6.1", "structure_from": "vdW-DF-cx", "calculation": "Christoffel's equation for sound", "values": {"longitudinal speed of sound": 10.6, "transverse speed of sound": 7.24, "Debye temperature": 1159}}, {"method": "vdW-DF2, from the elastic constants", "program": "VASP 6.6.1", "structure_from": "vdW-DF2", "calculation": "Christoffel's equation for sound", "values": {"longitudinal speed of sound": 10.3, "transverse speed of sound": 6.9, "Debye temperature": 1095}}, {"method": "vdW-DF3-opt2, from the elastic constants", "program": "VASP 6.6.1", "structure_from": "vdW-DF3-opt2", "calculation": "Christoffel's equation for sound", "values": {"longitudinal speed of sound": 10.6, "transverse speed of sound": 7.28, "Debye temperature": 1179}}], "meta-GGAs": [{"method": "LAK, from the elastic constants", "program": "VASP 6.6.1", "relaxed_again_from": "LAK", "calculation": "Christoffel's equation for sound", "values": {"longitudinal speed of sound": 10.7, "transverse speed of sound": 7.28, "Debye temperature": 1167}}, {"method": "MS2, from the elastic constants", "program": "VASP 6.6.1", "relaxed_again_from": "MS2", "calculation": "Christoffel's equation for sound", "values": {"longitudinal speed of sound": 10.9, "transverse speed of sound": 7.43, "Debye temperature": 1212}}, {"method": "r²SCAN+D3, from the elastic constants", "program": "our DFT code", "structure_from": "r²SCAN+D3", "calculation": "Christoffel's equation for sound", "values": {"longitudinal speed of sound": 11.0, "transverse speed of sound": 7.54, "Debye temperature": 1236}, "vCPU_hours": 0.0022, "longest_run": "Our DFT code, r²SCAN+D3 relaxation in a fixed cell for the elastic constants (2 atoms, 11×11×11 k-mesh, 1 step): 1 s on 4 vCPUs (Intel Xeon)"}, {"method": "r²SCAN+D4, from the elastic constants", "program": "our DFT code", "structure_from": "r²SCAN+D4", "calculation": "Christoffel's equation for sound", "values": {"longitudinal speed of sound": 10.8, "transverse speed of sound": 7.38, "Debye temperature": 1197}, "vCPU_hours": 0.0078, "longest_run": "Our DFT code, r²SCAN+D4 relaxation in a fixed cell for the elastic constants (2 atoms, 10×10×10 k-mesh, 1 step): 2 s on 4 vCPUs (Intel Xeon)"}, {"method": "r²SCAN+rVV10, from the elastic constants", "program": "our DFT code", "structure_from": "r²SCAN+rVV10", "calculation": "Christoffel's equation for sound", "values": {"longitudinal speed of sound": 10.8, "transverse speed of sound": 7.39, "Debye temperature": 1195}, "vCPU_hours": 0.0044, "longest_run": "Our DFT code, r²SCAN+rVV10 relaxation in a fixed cell for the elastic constants (2 atoms, 10×10×10 k-mesh, 1 step): 2 s on 4 vCPUs (Intel Xeon)"}, {"method": "r²SCAN, from the elastic constants", "program": "our DFT code", "structure_from": "r²SCAN", "calculation": "Christoffel's equation for sound", "values": {"longitudinal speed of sound": 10.8, "transverse speed of sound": 7.35, "Debye temperature": 1186}, "vCPU_hours": 0.0022, "longest_run": "Our DFT code, r²SCAN relaxation in a fixed cell for the elastic constants (2 atoms, 10×10×10 k-mesh, 1 step): 1 s on 4 vCPUs (Intel Xeon)"}, {"method": "r²SCAN, from the elastic constants", "program": "VASP 6.6.1", "relaxed_again_from": "r²SCAN", "calculation": "Christoffel's equation for sound", "values": {"longitudinal speed of sound": 10.8, "transverse speed of sound": 7.34, "Debye temperature": 1183}}, {"method": "SCAN, from the elastic constants", "program": "VASP 6.6.1", "relaxed_again_from": "SCAN", "calculation": "Christoffel's equation for sound", "values": {"longitudinal speed of sound": 10.8, "transverse speed of sound": 7.36, "Debye temperature": 1189}}], "hybrid functionals": [{"method": "B3LYP, from the polycrystal's moduli", "program": "our DFT code", "structure_from": "B3LYP", "calculation": "small strains in a hybrid", "notes": ["Our DFT code strained the relaxed crystal in B3LYP. Its stresses are corrected for a coarse k-mesh by runs of r²SCAN."], "values": {"Debye temperature": 1158}, "vCPU_hours": 0.021, "longest_run": "Our DFT code, B3LYP relaxation in a fixed cell for the elastic constants (2 atoms, 6×6×6 k-mesh, 1 step): 2 s on 16 vCPUs (AMD EPYC)"}, {"method": "HSE06+D3, from the polycrystal's moduli", "program": "our DFT code", "structure_from": "HSE06+D3", "calculation": "small strains in HSE06", "notes": ["Our DFT code strained the relaxed crystal in HSE06+D3. Its stresses are corrected for a coarse k-mesh by runs of r²SCAN+rVV10."], "values": {"Debye temperature": 1308}, "vCPU_hours": 0.026, "longest_run": "Our DFT code, r²SCAN+rVV10 relaxation in a fixed cell for the elastic constants (2 atoms, 11×11×11 k-mesh, 1 step): 2 s on 4 vCPUs (Intel Xeon)"}, {"method": "HSE06, from the polycrystal's moduli", "program": "our DFT code", "structure_from": "HSE06", "calculation": "small strains in HSE06", "notes": ["Our DFT code strained the relaxed crystal in HSE06. Its stresses are corrected for a coarse k-mesh by runs of r²SCAN."], "values": {"Debye temperature": 1198}, "vCPU_hours": 0.021, "longest_run": "Our DFT code, HSE06 relaxation in a fixed cell for the elastic constants (2 atoms, 6×6×6 k-mesh, 1 step): 2 s on 16 vCPUs (Intel Xeon)"}, {"method": "HSEsol, from the polycrystal's moduli", "program": "our DFT code", "structure_from": "HSEsol", "calculation": "small strains in a hybrid", "notes": ["Our DFT code strained the relaxed crystal in HSEsol. Its stresses are corrected for a coarse k-mesh by runs of r²SCAN."], "values": {"Debye temperature": 1213}, "vCPU_hours": 0.017, "longest_run": "Our DFT code, r²SCAN relaxation in a fixed cell for the elastic constants (2 atoms, 10×10×10 k-mesh, 1 step): 1 s on 4 vCPUs (AMD EPYC)"}, {"method": "PBE0, from the polycrystal's moduli", "program": "our DFT code", "structure_from": "PBE0", "calculation": "small strains in a hybrid", "notes": ["Our DFT code strained the relaxed crystal in PBE0. Its stresses are corrected for a coarse k-mesh by runs of r²SCAN."], "values": {"Debye temperature": 1198}, "vCPU_hours": 0.03, "longest_run": "Our DFT code, PBE0 relaxation in a fixed cell for the elastic constants (2 atoms, 6×6×6 k-mesh, 1 step): 3 s on 16 vCPUs (AMD EPYC)"}, {"method": "r²SCAN0, from the polycrystal's moduli", "program": "our DFT code", "structure_from": "r²SCAN0", "calculation": "small strains in a hybrid", "notes": ["Our DFT code strained the relaxed crystal in r²SCAN0. Its stresses are corrected for a coarse k-mesh by runs of r²SCAN."], "values": {"Debye temperature": 1209}, "vCPU_hours": 0.034, "longest_run": "Our DFT code, r²SCAN0 relaxation in a fixed cell for the elastic constants (2 atoms, 6×6×6 k-mesh, 1 step): 3 s on 16 vCPUs (AMD EPYC)"}, {"method": "r²SCANh, from the polycrystal's moduli", "program": "our DFT code", "structure_from": "r²SCANh", "calculation": "small strains in a hybrid", "notes": ["Our DFT code strained the relaxed crystal in r²SCANh. Its stresses are corrected for a coarse k-mesh by runs of r²SCAN."], "values": {"Debye temperature": 1197}, "vCPU_hours": 0.026, "longest_run": "Our DFT code, r²SCANh relaxation in a fixed cell for the elastic constants (2 atoms, 6×6×6 k-mesh, 1 step): 2 s on 16 vCPUs (AMD EPYC)"}]}, "without_a_value": [{"methods": ["Christoffel's equation for sound, on revTPSS in VASP"], "why": "Our set-up doesn't run it: It has no ground state to start from."}, {"methods": ["Christoffel's equation for sound, on OFR2 in VASP"], "why": "Our set-up doesn't run it: It has no ground state to start from."}], "notes_on_the_results": {"notes_on_several_methods": [{"methods": ["LAK, from the elastic constants", "MS2, from the elastic constants", "r²SCAN, from the elastic constants in VASP 6.6.1", "SCAN, from the elastic constants"], "note": "VASP left the PAW compensation charge out of the functional (LNOAUGXC), except in each run's rough start in PBEsol."}]}}